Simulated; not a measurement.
{"formula": "ScTiRu2", "space_group": "Fm-3m", "property": "Bader charges", "method": {"name": "r²SCAN, with Bader's analysis of the density", "program": "our DFT code", "known_error": "In our tests on over 100 crystals, our DFT code's and VASP's mean charges of an element differed by 0.01 e in the median, and by about 0.3 e at most, in perchlorates, where our DFT code's match a calculation with all the electrons."}, "notes": ["A Bader charge is not an oxidation state: in a salt it's usually smaller, and in an alloy it also counts how the atoms share the space.", "Our own script averages the atoms' charges, and gives any maximum of the density on a bond between two like atoms of a non-metal or metalloid to those atoms.", "Electrons between the atoms, as in an electride, count as an atom's unless the density has a maximum there."], "structure": {"cell": {"a": 6.248}, "sites": [["Sc", "4a", 0, 0, 0], ["Ti", "4b", 0.5, 0.5, 0.5], ["Ru", "8c", 0.25, 0.25, 0.25]], "relaxed_in": "r²SCAN", "starting_structure": "a calculated one from the Materials Project"}, "values": {"mean_charges_e": {"Sc": 1.48, "Ti": 1.4, "Ru": -1.44}, "mean_basin_volumes_Å3": {"Sc": 9.4, "Ti": 9.8, "Ru": 20.9}}, "ground_state": {"method": "r²SCAN", "program": "our DFT code", "energy_above_hull_meV_per_atom": 23, "magnetic_order": "none"}, "notes_on_the_results": {"notes": ["The remaining notes are on the crystal's structure and ground state.", "The crystal lies 23 meV per atom above another structure of this formula, one from OQMD in space group P4/mmm."]}, "run_times": {"this_property": ["Our DFT code, r²SCAN single point with Bader charges (4 atoms, 15×15×15 k-mesh): 10 s on 4 vCPUs (AMD EPYC)."]}}